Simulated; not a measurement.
{"film": "amorphous Ga₂O₃", "defect": "one added H", "method": "Plane-wave PAW DFT in VASP 6.6.1, with the potentials In_d, Ga_d_GW, Zn, O and H, at 450 eV, in a periodic amorphous cell of about 72 metal atoms, made self-consistent at the one k-point (¼, ¼, ¼). Each run begins with a rough one in PBEsol, which in a charged cell gives a BRMIX warning, as it starts from neutral atoms. Every run is a single point at a structure that r²SCAN relaxed in our DFT code, in a cell that a learned potential had quenched. A defect's structure is a minimum from a search about one site. It needn't be the lowest there, nor its charge the stable one. The cell has one defect for about 100 O, and a uniform background cancels any charge. Its O are matched to the perfect film's by the least movement, which also names any vacant site, and a distance from the defect is from the nearest of that site and its H. r²SCAN and LAK are meta-GGAs, and HSE06 is a screened hybrid. A quadrupole coupling, as NMR sees it, is C_Q = eQV_zz/h, where V_zz is the largest principal value in size of the electric field gradient at the nucleus, with the atoms at rest and no spin. η is that tensor's asymmetry, from 0 to 1, and near 1 the sign of C_Q means little. Q is 2.85783 for ²H, −25.58 for ¹⁷O, 772 for ¹¹⁵In, 107 for ⁷¹Ga and 122 for ⁶⁷Zn, in mb (Pyykkö, Mol. Phys. 116, 1328, 2018), the last good to 8%. The cores are frozen, so their polarisation is left out. The atoms described are any H, any hydroxyl's O, the nearest metal to any H on metal and, where electrons are trapped, the nearby metal or pair of metals whose spheres gain most s electrons in r²SCAN. Beside an H, those must also match the metals that hold the electrons in our DFT code. If that leaves no O or no metal, the most changed one is added, which is that within 4 Å whose 1s level the defect moves most, up or down. In, Ga and Zn count as bonded to O within 2.65, 2.35 and 2.5 Å, and to H within 2.45, 2.2 and 2.25, and H to O within 1.3.", "film's_making": "The film is modelled by 8 cubic, periodic and stoichiometric cells of 180 atoms, with no surface and no hydrogen of their own. A learned potential cooled each from a melt, at 10 K/ps from 1,900 to 700 K, at no pressure. r²SCAN relaxed the cells to zero pressure, though a cube keeps a shear stress of about 1 GPa, and aged them: it put a vacancy (neutral, and +2) or a proton at each O, or a hydride beside each metal atom, relaxed, undid that and relaxed again, and kept any form that was over 0.04 eV lower with no O–O or metal–metal bond. A wider search can still find lower ones. A sputtered or ALD film isn't made so, and its structure may differ.", "known_errors": "Against PySCF's r²SCAN with all electrons in 11 small molecules, the gradients at In, Ga and Zn were on average 10 to 12% too small with the usual potentials, and 2 to 4% with semicore ones, which free the next s and p shells. With either they were about 4% too small at O, and 3% too large at H. In four cells of amorphous InGaZnO₄, semicore potentials raised In's by 10%, Ga's by 9% and Zn's by 4%. No value here is corrected for that. In five defects' cells with the usual potentials, a cutoff of 600 eV or four k-points moved an element's in r²SCAN by under 1% on average. No larger cell was tried, and no second code has repeated a film.", "lab_check": "Against seven measured couplings of Zn, Ga and O in crystalline oxides and hydroxides, r²SCAN's median miss was 20%, which misses our bar of 15%, LAK's 20% and HSE06's 18%. r²SCAN's were 20 to 26% too small at three Ga, 43% at the one Zn, and up to 17% too large at three O. With semicore potentials, which we tried afterwards, its median miss was 18%. We found none at In or H, or in a film.", "series": "Quadrupole couplings: added H atoms in amorphous Ga₂O₃", "cell": {"name": "cell 3, site 104", "atoms_with_no_defect": "Ga72 O108", "side_Å": 12.74, "film's_density_g/cm³": 5.26}, "charge": "−1", "hydrogen_is": "a hydroxyl", "atoms_within_4_Å_of_the_defect_or_described_below,_by_their_numbers_in_this_cell,_xyz_in_Å": "H 180: 0.00 0.00 0.00; O 176: -0.55 0.21 -0.77; O 172: 2.10 0.88 -0.31; Ga 6: 0.68 1.68 -1.57; Ga 43: -2.35 0.44 -0.27; O 74: -0.13 1.65 1.92; O 133: -2.11 -0.66 1.46; O 126: 1.15 -1.02 2.23; Ga 25: -0.62 -1.61 2.15; O 179: -0.39 2.98 -0.59; O 104: 1.56 0.37 -2.65; Ga 24: -0.47 -3.16 0.20; Ga 7: 2.97 -0.24 -1.63; O 173: -2.76 1.78 0.98; Ga 70: -1.95 1.26 2.62; Ga 37: 0.08 3.31 1.14; O 73: 1.05 -3.22 -0.90; Ga 42: 2.79 1.86 1.04; Ga 20: 0.92 0.75 3.36; O 72: -0.88 -0.10 3.53; O 101: -2.89 1.22 -1.91; O 119: -0.63 2.13 -2.98; O 124: -3.68 -0.98 -0.47; O 131: -2.10 -1.20 -3.07; Ga 17: -1.82 0.71 -3.47", "about_this_form": ["Its H is bonded as at charge +1, and metals nearby trap the two further electrons. Except in Ga-rich films with no In, such forms nearly always lie over their site's form at +1 in HSE06, even with the Fermi level at the conduction edge.", "The film doesn't go back once this defect is undone, so its changes include a lasting rearrangement."], "nuclei": [{"nucleus": "²H of atom 180", "is": "a hydroxyl's H", "neighbours_(and_how_many_O_each_metal_has)": "nearest O at 0.968 and 2.30 Å; its O has Ga at 1.88 Å (5 O), Ga at 2.08 Å (6 O)", "C_Q_MHz": {"r²SCAN": 0.291, "LAK": 0.291, "HSE06": 0.292}, "η": {"r²SCAN": 0.08, "LAK": 0.09, "HSE06": 0.08}}, {"nucleus": "¹⁷O of atom 176", "is": "a hydroxyl's O", "neighbours_(and_how_many_O_each_metal_has)": "Ga at 1.88 Å (5 O), Ga at 2.08 Å (6 O); H at 0.968 Å", "from_the_defect_Å": 0.97, "in_the_perfect_film": "Ga at 1.83 Å (4 O), Ga at 1.88 Å (5 O), Ga at 2.01 Å (5 O)", "moved_from_there_Å": 0.13, "in_the_perfect_film_in_r²SCAN": {"C_Q_MHz": 5.91, "η": 0.46}, "C_Q_MHz": {"r²SCAN": 6.71, "LAK": -6.75, "HSE06": 6.82}, "η": {"r²SCAN": 0.96, "LAK": 0.94, "HSE06": 0.94}}, {"nucleus": "⁷¹Ga of atom 24", "is": "a metal with a share of the trapped electrons", "neighbours": "O at 1.87 and 1.94 Å; nearest metal Ga at 2.49 Å", "from_the_defect_Å": 3.2, "in_the_perfect_film": "O at 1.83, 1.87, 1.88 and 1.94 Å; nearest metal Ga at 2.89 Å", "moved_from_there_Å": 2.54, "s_electrons_gained_in_r²SCAN": 0.26, "in_the_perfect_film_in_r²SCAN": {"C_Q_MHz": 20.8, "η": 0.76}, "C_Q_MHz": {"r²SCAN": 46.9, "LAK": 47.6, "HSE06": 47.7}, "η": {"r²SCAN": 0.87, "LAK": 0.89, "HSE06": 0.89}}], "other_atoms_within_4_Å": {"columns": "the atom (and its neighbours), its distance from the defect in Å, C_Q in MHz in the perfect film in r²SCAN, the same here in r²SCAN, LAK and HSE06, and η here in r²SCAN", "rows": ["O 172 (Ga3) 2.30 -4.86 5.38 5.06 5.52 0.42", "Ga 6 (6 O, was 5 O) 2.40 -12.5 -14.1 -14.3 -14.6 0.38", "Ga 43 (5 O) 2.41 8.5 5.7 5.8 6.0 0.30", "O 74 (Ga3) 2.54 4.89 5.27 5.00 5.40 0.49", "O 133 (Ga4, was Ga3) 2.65 4.93 3.79 3.61 3.89 0.44", "O 126 (Ga3) 2.71 6.07 5.49 5.12 5.63 0.42", "Ga 25 (4 O) 2.76 20.2 -7.1 -6.6 -7.2 0.89", "O 179 (Ga3) 3.06 6.33 6.28 5.93 6.42 0.24", "O 104 (Ga3) 3.10 4.37 4.15 3.79 4.38 0.33", "Ga 7 (5 O) 3.40 -17.0 -23.4 -23.5 -24.2 0.42", "O 173 (Ga3) 3.43 6.35 5.62 5.30 5.82 0.07", "Ga 70 (6 O, was 5 O) 3.50 15.9 17.0 17.1 17.4 0.63", "Ga 37 (4 O) 3.50 -11.8 15.7 15.7 16.1 0.31", "O 73 (Ga3) 3.51 5.79 4.20 3.95 4.26 0.52", "Ga 42 (4 O) 3.51 9.6 -13.0 -13.1 -13.5 0.97", "Ga 20 (6 O, was 5 O) 3.56 -16.9 6.8 6.8 6.9 0.88", "O 72 (Ga4) 3.64 2.34 3.11 3.03 3.16 0.81", "O 101 (Ga3) 3.68 4.08 -3.33 -3.23 -3.41 0.85", "O 119 (Ga3) 3.72 3.07 2.87 2.73 2.96 0.95", "O 124 (Ga3) 3.84 4.72 4.76 4.43 4.93 0.41", "O 131 (Ga3) 3.90 4.75 5.03 4.73 5.16 0.40", "Ga 17 (5 O) 3.98 20.9 22.2 22.3 22.7 0.16"]}, "run_times": ["r²SCAN ground state, with core levels and field gradients, in VASP, 2 runs (180 to 181 atoms): 475 to 724 s each on 16 vCPUs (AMD EPYC, Intel Xeon).", "LAK ground state, with core levels and field gradients, in VASP (181 atoms): 799 s on 16 vCPUs (Intel Xeon).", "HSE06 ground state, with core levels and field gradients, in VASP (181 atoms): 2,674 s on 16 vCPUs (Intel Xeon)."]}